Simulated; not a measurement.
{"formula": "Ba2WS5", "space_group": "I4mm", "property": "relaxed structure and formation energy", "method": {"name": "r²SCAN+rVV10", "program": "dft"}, "notes": ["A learned potential took the relaxation's first steps, and DFT finished it. No distortion of lower symmetry was looked for, except any that an order of spins or orbitals brings, so the crystal may be unstable against one.", "The values with spin–orbit coupling rest on a further run, with no atom moved. All the others leave it out.", "The hull is built from a list of measured and predicted phases of these elements, in the same method. Most of those were relaxed by a learned potential and then loosely by DFT, which in a few left the potential's cell as it was.", "In our tests the cohesive energies of 22 transition metals missed by 0.4 eV per atom on average, and a compound carries its elements' errors in proportion.", "A label such as S1 counts that element's sites, in the structure's order.", "The formation energy is relative to bcc Ba, bcc W and orthorhombic S₈.", "Our list of phases has no other structure of this formula, so none was compared."], "caution": "Some of these results are doubtful; see the notes after them.", "values": {"formation_energy_eV_per_atom": -1.535, "energy_above_hull_meV_per_atom": 57, "cohesive_energy_eV_per_atom": 5.06, "band_gap_eV": 0.65, "gap_is_direct": false, "least_direct_gap_eV": 0.94, "density_g_per_cm3": 4.75, "volume_Å3_per_atom": 27.04, "magnetic_order": "none", "formation_energy_with_spin_orbit_eV_per_atom": -1.529, "band_gap_with_spin_orbit_eV": 0.65, "least_direct_gap_with_spin_orbit_eV": 0.94, "dimensions_of_bonding": 3, "is_polar": true, "nearest_neighbours_Å": {"W–S": 2.13, "Ba–S": 3.26}, "neighbours": {"Ba": "10 S (4 at 3.26, 4 at 3.35 and 2 at 3.59 Å)", "W": "5 S (1 at 2.13 and 4 at 2.35 Å) [WS₅ square pyramid]", "S1": "1 W at 2.13 Å and 4 Ba at 3.59 Å", "S2": "1 W at 2.35 Å and 4 Ba (2 at 3.26 and 2 at 3.35 Å)"}, "shortest_distances_of_other_pairs_Å": {"Ba–W": 3.93}, "lowest_mixture_of_other_formulas": [{"formula": "BaS", "space_group": "Fm-3m", "share_of_atoms": 0.375, "formation_energy_eV_per_atom": -2.448, "structure_is_from": "the Materials Project"}, {"formula": "WS2", "space_group": "P6_3/mmc", "share_of_atoms": 0.375, "formation_energy_eV_per_atom": -0.916, "structure_is_from": "the Materials Project"}, {"formula": "BaS3", "space_group": "P-42_1m", "share_of_atoms": 0.25, "formation_energy_eV_per_atom": -1.321, "structure_is_from": "the Materials Project"}], "energy_above_that_mixture_meV_per_atom": 57}, "structure": {"cell": {"a": 7.129, "c": 8.515}, "sites": [["Ba", "4b", 0, 0.5, 0], ["W", "2a", 0, 0, 0.1951], ["S", "2a", 0, 0, 0.9451], ["S", "8c", 0.227, 0.227, 0.2582]], "relaxed_in": "r²SCAN+rVV10", "before_relaxation": {"source": "a calculated one from the Alexandria database", "space_group": "I4mm", "cell": {"a": 7.212, "c": 8.659}, "sites": [["Ba", "4b", 0, 0.5, 0], ["W", "2a", 0, 0, 0.1942], ["S", "2a", 0, 0, 0.9456], ["S", "8c", 0.2253, 0.2253, 0.2584]]}}, "notes_on_the_results": {"notes": ["With a gap as narrow as this crystal's, r²SCAN+rVV10 can put the wrong valley lowest, as it does in Ge.", "Through its 10 S, Ba shares faces with 6 Ba and 2 W, edges with 2 W, and corners with 10 Ba. Through its 5 S, W shares faces with 4 Ba, and edges with 4 Ba.", "No moments survive from a start with parallel spins.", "The band gap is indirect, from Γ to the zone-boundary point k = (0, 0, 1). The least direct gap lies at the zone-boundary point k = (0, 0, 1). Here k is in the reciprocal axes of the conventional cell.", "At its size, the gap in r²SCAN+rVV10 is typically 20 to 40% too narrow, by our tests, and can be under half the real one."], "on_the_method": {"known_error": "On compounds with a large volume per atom in our tests, it missed measured formation enthalpies by 0.06 eV per atom and volumes by 1.7% on average. Its competing phases and elements may have used any of our builds. Put on one zero, their energies agreed within 0.13 meV per atom in nine of ten, but about one magnetic run in fifty ended in another state."}}, "run_times": {"relaxation_and_ground_state": ["The learned potential PET-MAD, first guess at the structure, which DFT may not use (8 atoms): 15 s on 4 vCPUs (AMD EPYC).", "r²SCAN+rVV10 single point, 4 runs (8 atoms): from 6 s (75 k-points) to 9 s (6×6×6 k-mesh) on 4 vCPUs (AMD EPYC), summing to 32 s.", "r²SCAN+rVV10 relaxation (8 atoms, 5×5×5 k-mesh, 6 steps): 16 s on 4 vCPUs (AMD EPYC).", "r²SCAN+rVV10 single point with band energies, 2 runs (8 atoms, 5×5×5 k-mesh): 7 s (bands at 6 k-points) and 14 s (bands at 59 k-points) on 4 vCPUs (AMD EPYC).", "r²SCAN+rVV10+SOC single point with band energies (8 atoms, 75 k-points, bands at 10 k-points): 8 s on 16 vCPUs (AMD EPYC).", "Together these used 7.7 vCPU-minutes."]}}